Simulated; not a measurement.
{"formula": "Cd3BeSe4", "space_group": "P-43m", "property": "large polarons", "method": {"name": "r²SCAN+rVV10, by Fröhlich's model and Feynman's solution of it, from the band masses, the Born charges and the vibrations at Γ, with the response to a field in r²SCAN", "program": "dft", "known_error": "In our tests on six simple semiconductors and halides, the electrons' coupling lay within 20% of the value that follows from measurements in five (listed by Devreese, arXiv:cond-mat/0004497) and was half of it in CuCl (whose measured phonon we took from memory), and holes, edges of d or f bands and compounds of Pb, Bi or Po weren't tested."}, "notes": ["Spin–orbit coupling is left out. Where an edge is made of the levels of Se, other than s levels, it can change that carrier's mass severalfold, and the other values change with the mass.", "Masses are in electron masses, at the polar phonons' energy from each band edge, and α is the Fröhlich coupling. The model leaves out short-range forces, which can trap a carrier whatever its α.", "The remaining notes are on the crystal's structure and ground state.", "The gap in r²SCAN+rVV10 is typically 20 to 30% too narrow, by our tests."], "structure": {"cell": {"a": 5.855}, "sites": [["Cd", "3c", 0, 0.5, 0.5], ["Be", "1a", 0, 0, 0], ["Se", "4e", 0.2238, 0.2238, 0.2238]], "relaxed_in": "r²SCAN+rVV10", "starting_structure": "a calculated one from the Alexandria database"}, "values": {"electron_frohlich_coupling": 0.454, "electron_polaron_binding_meV": 13, "electron_polaron_mass_m_e": 0.15, "hole_frohlich_coupling": 1.5, "hole_polaron_binding_meV": 44, "hole_polaron_mass_m_e": null, "mean_longitudinal_polar_phonon_meV": 29}, "ground_state": {"method": "r²SCAN+rVV10", "program": "dft", "energy_above_hull_meV_per_atom": 37, "magnetic_order": "none"}, "notes_on_the_results": {"notes": ["ε∞ is 6.31 and ε₀ is 9.61, and 1/ε∞ − 1/ε₀, as a mean over directions, is 0.0545. The longitudinal polar modes that screen most lie between 24 and 55 meV.", "Electrons, at Γ: the conductivity mass is 0.14, and α uses ⟨√m⟩² = 0.14. Summed over the polar modes, α is 0.45, and with a mean phonon of 29 meV the length √(ħ/2mω) is 31.1 Å. The polaron is bound by 13.0 meV, and its mass is 0.15.", "Holes, at Γ: the conductivity mass is 1.1, and α uses ⟨√m⟩² = 1.5, over 3 bands. Summed over the polar modes, α is 1.50, and with a mean phonon of 29 meV the length √(ħ/2mω) is 9.4 Å. The polaron is bound by 43.6 meV, and its mass is 1.5. By direction and band, the masses run from about 0.13 to 11 or more, so one mass stands for them only roughly. The band is no ellipsoid, and by a rough estimate its warping could change the polaron's mass by over a fifth. So the polaron's mass counts as no value. Another valley at M, 0.06 eV further from the gap, is left out.", "Each band within 0.12 eV of an edge is calculated out to 0.4 Å⁻¹ from it, and interpolated smoothly between the calculated directions. The conductivity mass is from the carriers' mean squared speed in those bands, by Boltzmann's weights. Their kT is set to two fifths of the phonons' energy, so that a parabolic band's current would be carried at that energy.", "For the coupling and the range of masses, a band is taken as a parabola in each direction, which understates α and the polaron's mass where it flattens further out. Where it doesn't reach the phonons' energy, the parabola is fitted where it comes nearest to that, and is rough. In the coupling, a split-off band counts by its Boltzmann factor at 300 K, or is left out if it's over 0.04 eV away and flat in some direction. A polaron's mass is the conductivity mass times the factor that Feynman's whole solution gives for the ellipsoid that best fits its band."]}, "run_times": {"this_property": ["r²SCAN+rVV10 finite-difference Γ-point phonons with their ground state (8 atoms, 5×5×5 k-mesh): 35 s on 16 vCPUs (AMD EPYC).", "r²SCAN DFPT permittivity and Born charges with their ground state (8 atoms, 5×5×5 k-mesh, further k-points of its own for the field's response): 50 s on 4 vCPUs (Intel Xeon 6975P-C).", "r²SCAN+rVV10 single point with band energies, 4 runs (8 atoms, 54 k-points): from 4 s (bands at 4 k-points) to 52 s (bands at 169 k-points) on 4 vCPUs, summing to 73 s.", "Together these used 18 vCPU-minutes."]}}